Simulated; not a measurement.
{"series": "Ge adatoms on TiN(111), with different endings", "what_changes": "the surface's ending", "about": "These values are gathered from the members' own records, and the series may have further members that aren't given here. A pair of members is compared in the methods that have both. The methods disagree on it if two put it in opposite orders, each by more than any stated margin, and it's otherwise too close to tell if one is within that margin. Signs are counted likewise. A percentage is null where the mean size is within the margin. Agreement between methods doesn't show that they're right.", "quantities": [{"quantity": "adsorption energy, in eV", "methods_and_checks": ["Plane-wave PAW in the DFT code. Sites and paths were searched on a learned potential that was corrected to each member's first method, and were converged in every semilocal one, while any hybrid's values are single points. An adsorption energy is from the clean slab and the free atom, and is negative where the atom binds. Against 26 measured adsorption energies of metal atoms, nearly all on metals, r²SCAN+rVV10's median error is 26% (0.53 eV; always guessing the measured median gives 15%), and it binds too strongly in 21. That misses our mark of 10%."], "members": [{"member": "TiN(111), with a full layer of F in the places of the next N", "note": "Its own record lists a doubt, and the adatom is only metastable on the surface. A rearranged structure has an adsorption energy of -1.58 eV in r²SCAN+rVV10.", "r²SCAN+rVV10": -1.176, "rev-vdW-DF2": -1.058, "RPBE": -0.402}, {"member": "TiN(111), with a full layer of NH in the places of the next N", "note": "Its own record lists a doubt. The search's lowest site opens no bond of the surface's caps. A separate start, with the atom inside one of the surface's bonds to H, ended with one N–H bond open, 0.58 eV higher in r²SCAN+rVV10. That is only a local minimum, and other such structures, which can be far lower, weren't sought.", "r²SCAN+rVV10": -3.145, "rev-vdW-DF2": -3.23, "RPBE": -2.499}, {"member": "TiN(111), with a full layer of O in the places of the next N", "r²SCAN+rVV10": -2.996, "rev-vdW-DF2": -3.204, "RPBE": -2.51}, {"member": "bare TiN(111), ending in Ti", "note": "Its own record lists a doubt.", "rev-vdW-DF2": -4.867, "r²SCAN+rVV10": -4.99, "RPBE": -4.29}], "agreement": {"margin": 0.02, "all methods": {"on_each_member's_sign": {"agree": 4, "disagree": 0}, "on_each_pair's_order": {"agree": 5, "disagree": 0, "too_close_to_tell": 1}}, "rev-vdW-DF2 against r²SCAN+rVV10": {"on_each_member's_sign": {"agree": 4, "disagree": 0}, "on_each_pair's_order": {"agree": 6, "disagree": 0}, "mean_difference": -0.013, "mean_absolute_difference_as_percent_of_the_mean_size": 4.3, "mean_absolute_difference_in_changes_between_members_as_percent_of_their_mean_size": 10.3}, "RPBE against r²SCAN+rVV10": {"on_each_member's_sign": {"agree": 4, "disagree": 0}, "on_each_pair's_order": {"agree": 5, "disagree": 0, "too_close_to_tell": 1}, "mean_difference": 0.652, "mean_absolute_difference_as_percent_of_the_mean_size": 21.2, "mean_absolute_difference_in_changes_between_members_as_percent_of_their_mean_size": 7.9}}}, {"quantity": "barrier for hopping, in the easiest direction, in eV", "methods_and_checks": ["Plane-wave PAW in the DFT code. Sites and paths were searched on a learned potential that was corrected to each member's first method, and were converged in every semilocal one, while any hybrid's values are single points. A barrier for hopping is the highest saddle on the lowest route that was found from the adatom's lowest site to a copy of it, less that site's energy. On flat faces, mostly of metals, r²SCAN+rVV10's barriers have a median error of 26% against 87 measurements, which misses our mark of 20%. Only 9 of them weren't on metals."], "members": [{"member": "TiN(111), with a full layer of NH in the places of the next N", "note": "Its own record lists a doubt. The search's lowest site opens no bond of the surface's caps. A separate start, with the atom inside one of the surface's bonds to H, ended with one N–H bond open, 0.58 eV higher in r²SCAN+rVV10. That is only a local minimum, and other such structures, which can be far lower, weren't sought.", "r²SCAN+rVV10": 0.627, "rev-vdW-DF2": 0.55, "RPBE": 0.536}, {"member": "TiN(111), with a full layer of O in the places of the next N", "r²SCAN+rVV10": 0.279, "rev-vdW-DF2": 0.245, "RPBE": 0.237}, {"member": "bare TiN(111), ending in Ti", "note": "Its own record lists a doubt.", "rev-vdW-DF2": 0.246, "r²SCAN+rVV10": 0.237, "RPBE": 0.218}], "agreement": {"margin": 0.02, "all methods": {"on_each_member's_sign": {"agree": 3, "disagree": 0}, "on_each_pair's_order": {"agree": 2, "disagree": 0, "too_close_to_tell": 1}}, "rev-vdW-DF2 against r²SCAN+rVV10": {"on_each_member's_sign": {"agree": 3, "disagree": 0}, "on_each_pair's_order": {"agree": 2, "disagree": 0, "too_close_to_tell": 1}, "mean_difference": -0.034, "mean_absolute_difference_as_percent_of_the_mean_size": 10.5, "mean_absolute_difference_in_changes_between_members_as_percent_of_their_mean_size": 22.1}, "RPBE against r²SCAN+rVV10": {"on_each_member's_sign": {"agree": 3, "disagree": 0}, "on_each_pair's_order": {"agree": 2, "disagree": 0, "too_close_to_tell": 1}, "mean_difference": -0.0507, "mean_absolute_difference_as_percent_of_the_mean_size": 13.3, "mean_absolute_difference_in_changes_between_members_as_percent_of_their_mean_size": 18.5}}}]}